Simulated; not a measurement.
{"material": "amorphous SiO₂/largely crystalline HfO₂ with an oxide layer of 75% Be and 25% Ge", "family": "dipole layers between amorphous silica and largely crystalline hafnia", "design": {"dopant": "Be", "codopant": "Ge", "share": 25}, "added_cations_1e14_per_cm2": {"Be": 5.44, "Ge": 1.81}, "method": "Learned potentials made this structure. NEP89 quenched the two films, and PET-MAD relaxed them, and then, with every mass set to 25 u, melted the middle of the stack at 5000 K, held it at 3200 K for 4.5 ps, cooled it to 1400 K in 9 ps and then to 100 K, and relaxed it. r²SCAN at 500 eV (PAW, Γ point, dipole correction) then relaxed it for up to 12 steps, towards 0.12 eV/Å. Atoms tagged 0 stayed where the potentials put them, and those tagged 2 moved as one body. The undoped stacks' and crystalline oxides' values were calculated beforehand in the DFT code, with the same PAW files. A threshold shift is the vacuum step of a blank, which is the same stack with a layer of HfO₂, less this stack's.", "check_against_measurements": "This method missed its check: for six elements, differences between mean shifts were 0.32 V off, where 0.25 was allowed and predicting no change gives 0.44. That supports a large change's direction, and not its size. The other quantities are unchecked. No measured shift was compared for Be. No measured shift was compared for Ge.", "limits": "There is no silicon channel, gate metal or fixed charge, and the layer was put at the interface by hand. The potentials have no explicit long-range electrostatics. PET-MAD's energies favour large dipoles more than r²SCAN's do, so it probably exaggerates differences between layers. The slab's free faces can set its gap. The melt's height is fixed by an assumed volume for each oxide, which the added thickness mostly repeats.", "note": "This is one small glass. Its step scatters from glass to glass by 0.6 to 1.2 V, depending on the layer, so only the mean of many is a prediction. A state's shares are as the DFT code divides it among the atoms, and another division would give other shares.", "zero_of_the_shifts": "The blank only adds HfO₂ to HfO₂, which should shift nothing, yet its vacuum step lies 0.26 ± 0.05 V from that of the stack with no layer, for an unknown cause. So the zero of these shifts is unsure by about that much, and those from the blank were mostly more negative than the measured ones.", "threshold_shift_of_all_cells_V": {"mean": 0.095, "standard_error": 0.079, "cells": 124, "mean_from_the_stack_with_no_layer": 0.355}, "left_out_of_the_mean_because": "the gap was under 0.2 eV", "r2SCAN": {"vacuum_step_hafnia_less_silica_eV": 0.039, "slab_gap_eV": 0.029, "highest_filled_state_shares": {"Si": 0.03, "O": 0.93, "Hf": 0.04, "Be": 0.0, "Ge": 0.0}, "lowest_empty_state_shares": {"Si": 0.64, "O": 0.36, "Hf": 0.0, "Be": 0.0, "Ge": 0.0}, "threshold_shift_V": -1.28, "largest_force_left_eV_per_angstrom": 0.092, "dopants": {"Be": {"effective_coordination_number": 3.08, "oxygen_bond_angstrom": 1.566, "share_of_its_oxygens_on_Si": 0.62, "share_of_its_oxygens_on_Hf": 0.25}, "Ge": {"effective_coordination_number": 3.9, "oxygen_bond_angstrom": 1.75, "share_of_its_oxygens_on_Si": 0.62, "share_of_its_oxygens_on_Hf": 0.0}}, "Si_O_Si_bridges": 37, "oxygens_on_one_Si": 21, "O_O_bonds": 0}, "structure_from_the_learned_potentials": {"cell_angstrom": [10.5, 10.5, 28.0], "elements": "Si Si O O O O Si Si O Si Si Si O O Si O O O O O Si Si Si O Si Si O O Si Si O Si O O O O O Si Si O O O O O O O O O O O Si O Si O O O Si O O O Si O O O O O O O O Si Si O O O O O Hf Hf Hf O O O Hf O O O O O Hf O Hf O Hf O O O O Hf O O Hf O Hf Hf Hf O O Hf Hf O Hf O O O O O Hf O O O O O Hf Hf Hf O Hf O Hf O O O O O O Hf O O O O O Hf O Hf Be O Be O O Be O Be Ge O Be O O Be O Ge O O", "tags": "111011101000100000101010100111110001000011100110010010100101111001100101112111111212122221212121122212221112112222121112212121122211112222221121111111111111111111", "positions_angstrom": [[0.101, 0.387, 11.023], [8.086, 1.159, 9.23], [2.193, 5.787, 9.66], [2.651, 1.291, 7.229], [3.966, 7.086, 12.164], [0.871, 10.019, 14.204], [4.324, 7.809, 13.537], [8.625, 1.405, 6.119], [4.976, 2.682, 17.024], [2.862, 2.906, 7.159], [1.826, 6.92, 8.512], [10.411, 3.842, 6.07], [5.876, 8.215, 13.664], [6.499, 3.457, 7.392], [7.624, 4.631, 7.437], [4.256, 3.054, 6.238], [7.015, 5.874, 6.613], [8.949, 10.359, 5.697], [6.368, 2.572, 12.566], [7.37, 8.236, 5.571], [6.562, 2.485, 16.703], [3.783, 0.12, 7.266], [2.874, 4.322, 10.038], [3.461, 9.398, 6.235], [7.187, 1.746, 13.71], [7.291, 8.768, 8.777], [8.755, 1.414, 7.762], [9.287, 8.092, 16.666], [8.884, 7.662, 15.146], [7.862, 3.935, 10.286], [9.047, 0.487, 16.514], [4.375, 5.276, 15.104], [2.096, 7.242, 5.366], [6.136, 8.044, 7.887], [7.091, 1.838, 5.633], [2.174, 3.459, 13.272], [9.135, 4.276, 6.982], [0.604, 6.722, 5.853], [6.324, 7.329, 6.424], [3.176, 3.6, 8.618], [0.572, 1.572, 12.071], [10.364, 9.526, 11.786], [7.288, 2.444, 9.793], [7.843, 4.937, 9.0], [9.776, 2.42, 5.487], [6.583, 0.248, 13.464], [1.548, 8.357, 9.17], [1.421, 3.504, 6.652], [3.222, 7.095, 7.689], [9.36, 3.666, 10.708], [3.409, 7.758, 6.211], [8.639, 8.682, 7.818], [6.459, 9.489, 14.452], [4.869, 7.239, 5.702], [2.997, 9.254, 11.089], [10.0, 7.893, 5.588], [8.78, 8.806, 6.17], [1.305, 0.328, 9.858], [7.026, 10.352, 9.025], [6.844, 4.76, 11.278], [2.0, 2.384, 12.137], [5.046, 4.703, 13.739], [1.667, 3.471, 10.801], [5.224, 0.85, 7.042], [3.758, 9.966, 8.727], [5.893, 9.868, 15.892], [4.162, 4.196, 11.018], [0.204, 5.249, 5.233], [0.657, 6.54, 7.47], [2.404, 9.665, 9.646], [5.748, 2.313, 6.52], [9.24, 0.745, 10.238], [3.187, 1.104, 17.996], [5.77, 2.556, 19.296], [7.844, 2.485, 22.762], [6.758, 2.386, 15.129], [7.329, 5.837, 17.015], [4.938, 4.234, 18.457], [5.14, 7.75, 18.637], [7.99, 9.01, 14.865], [6.634, 7.724, 17.262], [2.594, 5.989, 22.756], [10.189, 7.757, 18.542], [10.286, 2.488, 22.705], [0.875, 0.722, 17.079], [7.846, 5.983, 22.757], [2.588, 9.488, 22.759], [10.24, 7.74, 20.748], [8.991, 7.736, 22.335], [2.995, 4.068, 18.277], [6.404, 9.484, 21.234], [0.916, 2.441, 19.074], [8.992, 0.734, 22.337], [0.895, 5.997, 19.106], [7.517, 4.231, 20.945], [1.518, 7.742, 12.769], [1.31, 7.726, 17.267], [3.738, 0.736, 22.335], [4.99, 0.735, 20.75], [7.519, 0.732, 20.949], [1.956, 2.571, 17.299], [4.991, 7.734, 20.748], [3.738, 7.737, 22.332], [3.74, 4.237, 22.336], [9.941, 0.74, 18.588], [6.289, 9.576, 19.034], [1.106, 2.557, 15.369], [1.154, 5.989, 21.229], [10.316, 1.044, 15.034], [3.936, 6.846, 14.808], [6.404, 5.983, 21.234], [7.518, 7.736, 20.947], [4.99, 4.235, 20.752], [10.242, 0.736, 20.749], [0.864, 9.49, 19.138], [10.287, 5.988, 22.702], [2.008, 5.804, 17.302], [8.81, 1.629, 13.819], [3.888, 9.318, 18.66], [2.268, 7.74, 20.94], [2.269, 0.739, 20.943], [3.728, 6.495, 18.048], [6.403, 2.482, 21.235], [7.594, 9.626, 17.128], [1.152, 9.489, 21.23], [8.919, 2.406, 18.799], [5.066, 0.767, 18.607], [10.282, 9.489, 22.704], [1.155, 2.488, 21.232], [2.593, 2.488, 22.76], [8.918, 5.947, 18.325], [9.951, 7.662, 13.925], [6.151, 5.867, 19.041], [6.821, 1.069, 17.506], [5.029, 9.484, 22.702], [8.991, 4.233, 22.332], [5.035, 2.484, 22.708], [5.037, 5.988, 22.708], [7.84, 9.485, 22.767], [2.269, 4.238, 20.945], [0.153, 5.482, 12.004], [9.84, 4.132, 18.728], [10.241, 4.234, 20.746], [2.277, 9.691, 17.59], [0.372, 8.914, 13.083], [5.412, 5.256, 16.371], [2.381, 9.658, 14.508], [3.029, 4.516, 15.67], [2.933, 9.583, 15.844], [1.733, 3.967, 14.656], [3.166, 1.277, 12.042], [3.378, 10.29, 12.208], [5.521, 4.073, 12.186], [0.602, 4.247, 17.214], [0.13, 4.224, 11.216], [8.139, 6.248, 15.253], [8.899, 9.47, 18.748], [2.72, 7.859, 11.813], [7.342, 3.805, 17.289], [0.612, 6.331, 13.382], [3.554, 9.333, 13.47], [0.965, 5.445, 14.807]]}, "structure_after_r2SCAN": {"cell_angstrom": [10.5, 10.5, 28.0], "elements": "Si Si O O O O Si Si O Si Si Si O O Si O O O O O Si Si Si O Si Si O O Si Si O Si O O O O O Si Si O O O O O O O O O O O Si O Si O O O Si O O O Si O O O O O O O O Si Si O O O O O Hf Hf Hf O O O Hf O O O O O Hf O Hf O Hf O O O O Hf O O Hf O Hf Hf Hf O O Hf Hf O Hf O O O O O Hf O O O O O Hf Hf Hf O Hf O Hf O O O O O O Hf O O O O O Hf O Hf Be O Be O O Be O Be Ge O Be O O Be O Ge O O", "tags": "111011101000100000101010100111110001000011100110010010100101111001100101112111111212122221212121122212221112112222121112212121122211112222221121111111111111111111", "positions_angstrom": [[0.11, 0.369, 11.018], [8.102, 1.161, 9.237], [2.191, 5.781, 9.65], [2.651, 1.291, 7.229], [3.939, 7.058, 12.119], [0.857, 9.958, 14.192], [4.307, 7.745, 13.512], [8.625, 1.405, 6.119], [5.003, 2.752, 16.967], [2.862, 2.906, 7.159], [1.826, 6.92, 8.512], [10.411, 3.842, 6.07], [5.864, 8.136, 13.607], [6.499, 3.457, 7.392], [7.624, 4.631, 7.437], [4.256, 3.054, 6.238], [7.015, 5.874, 6.613], [8.949, 10.359, 5.697], [6.344, 2.489, 12.534], [7.37, 8.236, 5.571], [6.574, 2.444, 16.682], [3.783, 0.12, 7.266], [2.876, 4.316, 10.041], [3.461, 9.398, 6.235], [7.157, 1.654, 13.678], [7.291, 8.768, 8.777], [8.755, 1.414, 7.762], [9.195, 7.993, 16.635], [8.821, 7.594, 15.104], [7.874, 3.92, 10.282], [8.967, 0.402, 16.488], [4.34, 5.197, 15.084], [2.096, 7.242, 5.366], [6.136, 8.044, 7.887], [7.091, 1.838, 5.633], [2.147, 3.448, 13.252], [9.135, 4.276, 6.982], [0.604, 6.722, 5.853], [6.324, 7.329, 6.424], [3.176, 3.6, 8.618], [0.556, 1.567, 12.047], [10.388, 9.499, 11.765], [7.285, 2.436, 9.778], [7.843, 4.937, 9.0], [9.776, 2.42, 5.487], [6.543, 0.167, 13.393], [1.544, 8.365, 9.145], [1.421, 3.504, 6.652], [3.222, 7.095, 7.689], [9.379, 3.637, 10.663], [3.409, 7.758, 6.211], [8.639, 8.682, 7.818], [6.425, 9.423, 14.397], [4.869, 7.239, 5.702], [2.979, 9.24, 11.091], [10.0, 7.893, 5.588], [8.78, 8.806, 6.17], [1.303, 0.328, 9.842], [7.026, 10.352, 9.025], [6.864, 4.695, 11.311], [1.991, 2.362, 12.131], [5.026, 4.616, 13.723], [1.67, 3.457, 10.791], [5.224, 0.85, 7.042], [3.758, 9.966, 8.727], [5.825, 9.8, 15.824], [4.181, 4.17, 10.993], [0.204, 5.249, 5.233], [0.657, 6.54, 7.47], [2.402, 9.664, 9.649], [5.748, 2.313, 6.52], [9.237, 0.697, 10.23], [3.181, 0.998, 17.77], [5.649, 2.472, 19.239], [7.726, 2.381, 22.724], [6.735, 2.264, 15.104], [7.28, 5.776, 16.967], [4.787, 4.192, 18.443], [5.036, 7.645, 18.598], [7.952, 8.952, 14.81], [6.537, 7.648, 17.221], [2.476, 5.885, 22.718], [10.076, 7.649, 18.529], [10.168, 2.383, 22.667], [0.804, 0.6, 17.013], [7.728, 5.879, 22.719], [2.47, 9.384, 22.721], [10.122, 7.636, 20.71], [8.873, 7.632, 22.296], [2.862, 3.933, 18.252], [6.286, 9.38, 21.196], [0.813, 2.303, 19.025], [8.874, 0.63, 22.299], [0.784, 5.866, 19.079], [7.399, 4.127, 20.907], [1.503, 7.704, 12.782], [1.195, 7.597, 17.288], [3.62, 0.632, 22.297], [4.872, 0.63, 20.712], [7.401, 0.628, 20.911], [1.841, 2.458, 17.267], [4.873, 7.63, 20.71], [3.62, 7.633, 22.294], [3.622, 4.132, 22.298], [9.861, 0.624, 18.568], [6.186, 9.482, 18.979], [1.04, 2.481, 15.321], [1.036, 5.885, 21.191], [10.258, 0.954, 15.029], [3.922, 6.758, 14.752], [6.286, 5.879, 21.196], [7.4, 7.632, 20.909], [4.872, 4.131, 20.714], [10.124, 0.632, 20.711], [0.775, 9.404, 19.091], [10.169, 5.884, 22.664], [1.886, 5.696, 17.3], [8.779, 1.523, 13.768], [3.775, 9.213, 18.644], [2.15, 7.636, 20.902], [2.151, 0.635, 20.905], [3.649, 6.327, 18.038], [6.285, 2.378, 21.197], [7.5, 9.542, 17.11], [1.034, 9.385, 21.191], [8.815, 2.267, 18.822], [4.977, 0.663, 18.582], [10.164, 9.385, 22.666], [1.037, 2.384, 21.193], [2.475, 2.384, 22.722], [8.815, 5.88, 18.335], [9.914, 7.607, 13.9], [6.066, 5.777, 18.998], [6.731, 1.0, 17.482], [4.911, 9.38, 22.664], [8.873, 4.129, 22.294], [4.917, 2.38, 22.67], [4.919, 5.884, 22.67], [7.722, 9.381, 22.729], [2.151, 4.134, 20.907], [0.14, 5.469, 11.97], [9.691, 4.023, 18.679], [10.123, 4.13, 20.708], [2.184, 9.581, 17.544], [0.355, 8.873, 13.076], [5.39, 5.2, 16.337], [2.335, 9.487, 14.506], [2.991, 4.444, 15.64], [2.815, 9.151, 15.834], [1.694, 3.916, 14.646], [3.15, 1.253, 12.036], [3.364, 10.266, 12.23], [5.517, 3.999, 12.182], [0.478, 4.138, 17.178], [0.14, 4.199, 11.203], [8.054, 6.19, 15.179], [8.794, 9.372, 18.721], [2.693, 7.841, 11.814], [7.482, 3.726, 17.183], [0.587, 6.284, 13.377], [3.544, 9.287, 13.474], [0.918, 5.385, 14.794]]}, "run_times": ["melt and quench of 2 cells with the learned potential PET-MAD, 64 runs (162 atoms): 2,275 to 5,627 s each on 4 vCPUs (AMD EPYC, Intel Xeon).", "r²SCAN relaxation, 128 runs (162 atoms): 109 to 960 s each on 16 vCPUs (AMD EPYC, Intel Xeon).", "HSE06 single point, 4 runs (162 atoms): 334 to 816 s each on 16 vCPUs (AMD EPYC, Intel Xeon)."]}